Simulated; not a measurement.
{"formula": "Sc4Pd2AgZn", "space_group": "R-3m", "property": "plasma frequency and Fermi velocity", "method": {"name": "r²SCAN", "program": "The DFT code and BoltzTraP2 26.3.1", "known_error": "In our tests on 28 metals, its plasma frequencies missed the measured ones by 13% in the median and were mostly too high, most of all in the magnets Fe and FeSn, at 1.7 and 2.6 times the measured."}, "notes": ["BoltzTraP2 interpolated the bands from 1030 irreducible k-points. The sums over the Fermi surface are at 300 K, without spin–orbit coupling. The plasma frequency is Drude's, unscreened. All electrons are taken to have one mean free path λ, which isn't calculated. Correlations that make electrons heavier are left out."], "values": {"plasma_frequency_eV": 4.68, "rms_fermi_velocity_1e5_m_per_s": 4.97, "resistivity_times_mean_free_path_1e-16_ohm_m2": 11.8, "lowest_plasma_frequency_eV": 4.5, "highest_plasma_frequency_eV": 4.76, "resistivity_times_mean_free_path_along_best_axis_1e-16_ohm_m2": 11.4, "resistivity_times_mean_free_path_along_worst_axis_1e-16_ohm_m2": 12.6}, "structure": {"cell": {"a": 4.71, "c": 23.123}, "sites": [["Sc", "6c", 0, 0, 0.1261], ["Sc", "6c", 0, 0, 0.3764], ["Pd", "6c", 0, 0, 0.2482], ["Ag", "3a", 0, 0, 0], ["Zn", "3b", 0, 0, 0.5]], "relaxed_in": "r²SCAN", "starting_structure": "a calculated one from the Alexandria database"}, "ground_state": {"method": "r²SCAN", "program": "dft", "energy_above_hull_meV_per_atom": 15, "magnetic_order": "none"}, "notes_on_the_results": {"notes": ["The plasma frequency is 4.76 eV in the ab plane and 4.50 along c, with a root mean square of 4.68. On their own k-mesh, these sums have 0.63 states per eV and atom at the Fermi level.", "The resistivity times λ is 11.4 × 10⁻¹⁶ Ω m² in the ab plane and 12.6 along c, with a harmonic mean of 11.8."]}, "run_times": {"this_property": ["r²SCAN single point with band energies, 2 runs (8 atoms, 338 k-points): 20 s (bands at 58 k-points) and 24 s (bands at 144 k-points) on 4 vCPUs (AMD EPYC).", "r²SCAN single point with band energies, 5 runs (8 atoms, 338 k-points): from 13 s (bands at 320 k-points) to 16 s (bands at 396 k-points) on 16 vCPUs (AMD EPYC), summing to 73 s.", "BoltzTraP2, band interpolation and Boltzmann transport, 4 runs (8 atoms): from 4 s (5 bands, 58 irreducible k-points) to 11 s (6 bands, 1,030 irreducible k-points) on 4 vCPUs (AMD EPYC), summing to 26 s.", "Together these used 24 vCPU-minutes."]}}